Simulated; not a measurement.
{"formula": "Li2TiGeO5", "space_group": "P4/nmm", "property": "the electronic and static permittivities, Born charges and optical vibrations at Γ", "method": {"name": "the dielectric response, starting from the crystal as relaxed in r²SCAN+D4", "program": "our DFT code", "run_in": "r²SCAN+D4", "as_run": ["Our DFT code calculated the response to a field by perturbation theory in r²SCAN, and the vibrations at Γ from displacements in r²SCAN+D4, for the relaxed crystal."], "by_quantity": ["birefringence: r²SCAN, of the electrons alone, at long wavelengths; in size", "electronic permittivity: r²SCAN", "refractive index: r²SCAN, of the electrons alone, at long wavelengths"], "in_general": "Perturbation theory gives the electronic permittivity and, except in most magnets, the Born charges. Where it can't take the ground state's functional, another stands in. Harmonic vibrations give the ions' part. Against measurements, r²SCAN's electronic permittivity was typically 5% off (HSE06's 2%), at worst 31% high or 66% low, and the top frequency 3%. Across 120 crystals, r²SCAN's static permittivity was typically 4% off below 20, and 21% above. Our DFT code gives the electrons' response and force constants. A repeat uses VASP. Our own scripts take slopes where runs give only forces or Berry phases, impose symmetry and sum rules, find the modes, and apply Gonze and Lee's formulas."}, "notes": ["Our DFT code calculated the response to a field by perturbation theory in r²SCAN, and the vibrations at Γ from displacements in r²SCAN+D4, for the relaxed crystal."], "caution": "Some of these results are doubtful; see the notes after them.", "values": {"electronic_permittivity": "3.51 (in r²SCAN)", "static_permittivity": null, "refractive_index": "1.873 (in r²SCAN)", "birefringence": "0.079 (in r²SCAN)", "lowest_optical_vibration_at_Γ_in_cm⁻¹": -55, "highest_vibration_at_Γ_without_the_longitudinal_shift_in_cm⁻¹": 868, "highest_vibration_at_Γ_with_the_longitudinal_shift_in_cm⁻¹": 934}, "structure": {"origin_choice": 2, "cell": {"a": 6.595, "c": 4.403}, "sites": [["Li", "4d", 0, 0, 0], ["Ti", "2c", 0.25, 0.25, 0.39], ["Ge", "2b", 0.75, 0.25, 0.5], ["O", "2c", 0.25, 0.25, 0.7767], ["O", "8i", 0.25, 0.5366, 0.265]], "relaxed_in": "r²SCAN+D4", "starting_structure": "a calculated one from the Materials Project"}, "notes_on_the_results": {"notes": ["Electronic permittivity ε∞, with the ions held: 3.61 in the plane of a and b and 3.31 along c, with a mean of 3.51. Well below the gap and above the vibrations, the mean gives a refractive index of 1.873, and the birefringence is 0.079, with the lower index for a field along c.", "Born charges in e, as means over directions: Li +1.13 (principal values +0.96, +1.08 and +1.35), Ti +4.23 (principal values +3.54, +4.58 and +4.58), Ge +3.44 (principal values +2.38, +3.97 and +3.97), O1 −1.75 (principal values −3.07, −1.10 and −1.10), O2 −2.05 (principal values −3.32, −1.45 and −1.37).", "The static permittivity is too unsure to count as a result. A vibration at Γ is imaginary, at 55i cm⁻¹, so in r²SCAN+D4 the crystal would distort, unless zero-point motion or heat holds it. The ions' response holds only at a minimum. Moving the atoms along the vibration at 55i cm⁻¹ would lower the space group to Aem2 or Pmn2_1, or further, depending on how its components are combined. From the electrons and the real vibrations alone, the static permittivity would be 10.6 in the plane of a and b and 8.94 along c, with a mean of 10.0.", "Optical vibrations at Γ, without the longitudinal shift, run from 55i to 868 cm⁻¹, and number 51. The lowest one's kinetic energy is 59% Li and 39% O, and the highest one's 88% O. With the field that a long polar wave brings, the highest frequency in any direction is 934 cm⁻¹, and that vibration's kinetic energy is 76% O and 18% Ti.", "By site, the lowest vibration's kinetic energy is 59% Li and 36% O1."], "on_the_method": {"caveats": ["The static permittivity is too unsure to count as a result. A vibration at Γ is imaginary, at 55i cm⁻¹, so in r²SCAN+D4 the crystal would distort, unless zero-point motion or heat holds it."]}}, "run_times": {"this_calculation": ["Our DFT code, r²SCAN+D4 finite-difference Γ-point phonons with their ground state (18 atoms, 48 k-points): 71 s on 16 vCPUs (Intel Xeon).", "Our DFT code, r²SCAN DFPT permittivity and Born charges with their ground state (18 atoms, 48 k-points, further k-points of its own for the field's response): 6 s on 16 vCPUs (AMD EPYC).", "Together these used 21 vCPU-minutes."]}}